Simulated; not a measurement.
{"formula": "CuGaSe2", "space_group": "I-42d", "property": "band gap", "method": {"name": "HSE06, without phonons or spin–orbit coupling, but for the values that name the coupling", "program": "dft", "known_error": "In our tests on 80 compounds of Cu or Ag, HSE06 missed the measured gap by 0.35 eV on average, and was usually too narrow."}, "structure": {"cell": {"a": 5.608, "c": 11.097}, "sites": [["Cu", "4a", 0, 0, 0], ["Ga", "4b", 0, 0, 0.5], ["Se", "8d", 0.2464, 0.25, 0.125]], "relaxed_in": "r²SCAN", "starting_structure": "a measured one from the Crystallography Open Database"}, "values": {"band_gap_eV": 1.35, "gap_type": "direct", "valence_top_at": "Γ", "conduction_bottom_at": "Γ", "least_direct_gap_eV": 1.35, "band_gap_with_spin_orbit_eV": 1.32}, "measured": ["The measured band gap is 1.73 eV, as the energy of the free exciton, at 5 K, by reflectance, on a single crystal, taken here to be of the form with space group I-42d (Luckert et al., Applied Physics Letters, 2010).", "A measured gap includes the effects of vibrations and of spin–orbit coupling, which usually narrow it, and an optical one is lower again by the exciton's binding. Where the gap is indirect, a value that isn't said to be direct or indirect may be the lowest direct gap.", "Measured: band gap 1.63 eV (chalcopyrite, 298 K, one of two listed values).", "Measured: band gap 1.68 eV (chalcopyrite, 300 K).", "Measured: band gap 1.68 eV (chalcopyrite).", "Measured: band gap 1.7 eV (experimental value quoted from Samanta)."], "ground_state": {"method": "r²SCAN", "program": "dft", "energy_above_hull_meV_per_atom": 0, "band_gap_eV": 0.57, "magnetic_order": "none"}, "notes_on_the_results": {"notes": ["The gap with spin–orbit coupling is HSE06's, less the 0.03 eV that the coupling takes from the gap in r²SCAN on this structure."]}, "run_times": {"this_property": ["HSE06 single point (8 atoms, 5×5×5 k-mesh): 49 s on 16 vCPUs (AMD EPYC).", "r²SCAN+SOC single point with band energies (8 atoms, 5×5×5 k-mesh, with a search for the band edges): 51 s on 16 vCPUs (AMD EPYC).", "Together these used 27 vCPU-minutes.", "Of these, the runs added for a study of the band edges with spin–orbit coupling used 14 vCPU-minutes."]}}